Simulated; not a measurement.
{"formula": "AgBiO2", "space_group": "P6_3/mmc", "property": "electric field gradients and quadrupole couplings", "method": {"name": "r²SCAN", "program": "dft", "known_error": "In our tests on 74 crystals, 83 quadrupole couplings of various elements lay typically 10% from the measured ones, and within 25% four times in five, though small ones can be far off."}, "notes": ["The gradients are for atoms at rest. Vzz is the tensor's principal value of largest size. A coupling is the size of eQVzz/h, for the isotope's tabulated quadrupole moment Q (Stone, IAEA, INDC(NDS)-0833, 2021, and for Bi arXiv:2503.19488). The gradients are calculated with harder PAW data than usual, which can change the gradients at elements other than Bi by about a tenth.", "Spin–orbit coupling is left out, which can move the gradients at and beside Bi. In our tests it moved some heavy elements' by next to nothing, and Bi's in Bi₂Se₃ by over half.", "The remaining notes are on the crystal's structure and ground state.", "r²SCAN puts Cu's and Ag's filled d levels too high, so such a compound's gap is typically 0.8 to 1.5 eV too narrow, and can close.", "With spin–orbit coupling a gap in r²SCAN is usually too narrow, so it needn't be nearer the real one than the gap without."], "caution": "The crystal's structure or ground state is in some doubt; see the notes after the results.", "structure": {"cell": {"a": 3.652, "c": 12.726}, "sites": [["Ag", "2c", "1/3", "2/3", 0.25], ["Bi", "2a", 0, 0, 0], ["O", "4f", "1/3", "2/3", 0.0882]], "relaxed_in": "r²SCAN", "starting_structure": "a calculated one from the Alexandria database"}, "values": {"sites": {"Ag": {"Vzz_1e21_V_per_m2": -23.4, "asymmetry": 0.0}, "Bi": {"Vzz_1e21_V_per_m2": 19.3, "asymmetry": 0.0, "Vzz_axis": "along c", "isotope": "209Bi", "quadrupole_coupling_size_MHz": 196, "highest_NQR_line_MHz": 32.7}, "O": {"Vzz_1e21_V_per_m2": 3.88, "asymmetry": 0.0, "isotope": "17O", "quadrupole_coupling_size_MHz": 2.4, "highest_NQR_line_MHz": 0.721}}}, "ground_state": {"method": "r²SCAN", "program": "dft", "energy_above_hull_meV_per_atom": 102, "magnetic_order": "none"}, "notes_on_the_results": {"notes": ["By Löwdin's projections, Bi's p orbital along the axis of Vzz holds 0.51 electrons, and the two across it 0.54 each on average. These counts move charge from anions to cations, so they compare only between sites with like neighbours, and to about 0.03 electron. In our tests an imbalance of under 0.2 electron followed the gradient poorly.", "The remaining notes are on the crystal's structure and ground state.", "Another structure of this formula, one from the Materials Project in space group P2_1/m, lies 89 meV per atom below the crystal."]}, "run_times": {"this_property": ["r²SCAN single point with electric field gradients (8 atoms, 300 k-points, 800 eV cutoff): 14 s on 4 vCPUs (AMD EPYC).", "r²SCAN single point (8 atoms, 300 k-points): 6 s on 4 vCPUs (AMD EPYC).", "Together these used 80 vCPU-seconds."]}}